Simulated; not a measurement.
{"formula": "Zr3Ta2Ge3", "space_group": "P6_3/mcm", "property": "electric field gradients and quadrupole couplings", "method": {"name": "r²SCAN", "program": "dft", "known_error": "In our tests on 74 crystals, 83 quadrupole couplings of various elements lay typically 10% from the measured ones, and within 25% four times in five, though small ones can be far off."}, "notes": ["The gradients are for atoms at rest. Vzz is the tensor's principal value of largest size. A coupling is the size of eQVzz/h, for the isotope's tabulated quadrupole moment Q (Stone, IAEA, INDC(NDS)-0833, 2021).", "Spin–orbit coupling is left out, which can move the gradients at and beside Ta. In our tests it moved some heavy elements' by next to nothing, and Bi's in Bi₂Se₃ by over half."], "caution": "Some of these results are doubtful; see the notes after them.", "structure": {"cell": {"a": 7.924, "c": 5.437}, "sites": [["Zr", "6g", 0.2568, 0, 0.25], ["Ta", "4d", "1/3", "2/3", 0], ["Ge", "6g", 0.6089, 0, 0.25]], "relaxed_in": "r²SCAN", "starting_structure": "a calculated one from the Alexandria database"}, "values": {"sites": {"Zr": {"Vzz_1e21_V_per_m2": -4.95, "asymmetry": 0.25, "isotope": "91Zr", "quadrupole_coupling_size_MHz": 21.1, "highest_NQR_line_MHz": 6.24}, "Ta": {"Vzz_1e21_V_per_m2": -16.6, "asymmetry": 0.0, "isotope": "181Ta", "quadrupole_coupling_size_MHz": 1272, "highest_NQR_line_MHz": 273}, "Ge": {"Vzz_1e21_V_per_m2": 5.87, "asymmetry": 0.13, "Vzz_axis": "along c", "isotope": "73Ge", "quadrupole_coupling_size_MHz": 27.8, "highest_NQR_line_MHz": 4.63}}}, "ground_state": {"method": "r²SCAN", "program": "dft", "energy_above_hull_meV_per_atom": 33, "magnetic_order": "none"}, "notes_on_the_results": {"notes": ["By Löwdin's projections, Ge's p orbital along the axis of Vzz holds 1.01 electrons, and the two across it 1.08 each on average. These counts move charge from anions to cations, so they compare only between sites with like neighbours, and to about 0.03 electron. In our tests an imbalance of under 0.2 electron followed the gradient poorly.", "At Zr and Ta, a coarser mesh of k-points may change the gradient by up to a quarter, or by 0.04 × 10²¹ V/m² where it is small."]}, "run_times": {"this_property": ["r²SCAN single point with electric field gradients (16 atoms, 768 k-points): 13 s on 16 vCPUs (AMD EPYC).", "r²SCAN single point with electric field gradients (16 atoms, 441 k-points): 17 s on 4 vCPUs (AMD EPYC).", "r²SCAN single point (16 atoms, 441 k-points): 24 s on 4 vCPUs (AMD EPYC).", "Together these used 6.2 vCPU-minutes."]}}